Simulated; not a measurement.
{"formula": "BaTeF6", "space_group": "Fdd2", "property": "core-level shift in X-ray photoemission", "of": {"line": "Ba 3d", "reference": "barium, in space group 229"}, "method": {"name": "r²SCAN without spin–orbit coupling, with a core electron taken out of one atom in a supercell of 32 atoms, and the valence electrons relaxed (ΔSCF). Our own script subtracts the reference crystal's result", "program": "VASP 6.6.1, with our DFT code and pydefect 0.10.1 for a charged supercell's images", "known_error": "Our only tests on halides were five lines of Cl, Br and I, whose shifts lay from 0.3 eV below rough measured ones to 1.7 above them, and in oxides with a gap most shifts were about 1 eV too high."}, "notes": ["The hole leaves the supercell charged. The screening part includes a correction of +1.06 eV for its periodic images, with the electrons' permittivity of 2.4 to 2.5 that our DFT code gives in r²SCAN.", "Counted from the valence band's top, as the known error's measurements of such crystals are too, a shift tells as much of that top as of the atom's charge. Counted from the Fermi level, as most spectra are, the line would lie higher by up to that top's real distance from the conduction band. The top is r²SCAN's, whose error differs between kinds of state, so a small shift between two crystals with unlike tops may be the functional's.", "A positive shift is a higher binding energy than the reference's. The initial-state part is from the level's depth in the ground state, and the screening part is positive where the hole is screened less well than in the reference. Satellites, vibrations and surfaces are left out.", "The level's depth is from the crystal's own cell, and the screening part from two runs of the supercell with the same settings, with the hole and without. There the hole's atom is a species of its own, and the others may have softer PAW files.", "The reference was calculated at its measured structure.", "The remaining notes are on the crystal's structure and ground state.", "The gap of a halide in r²SCAN is typically 25 to 35% too narrow, by our tests.", "With spin–orbit coupling a gap in r²SCAN is usually too narrow, so it needn't be nearer the real one than the gap without."], "caution": "The crystal's structure or ground state is in some doubt; see the notes after the results.", "values": {"binding_energy_from_the_valence_band_top_eV": 777.38, "binding_energy_shift_eV": -3.12, "initial_state_part_eV": -5.96, "screening_part_eV": 2.84, "counted_from": "the valence band's top", "reference_counted_from": "the Fermi level"}, "structure": {"cell": {"a": 15.105, "b": 15.254, "c": 8.956}, "sites": [["Ba", "16b", 0.0766, 0.116, 0], ["Te", "16b", 0.1061, 0.1433, 0.5613], ["F", "16b", 0.0053, 0.1584, 0.7067], ["F", "16b", 0.0186, 0.3932, 0.7512], ["F", "16b", 0.0848, 0.2657, 0.4949], ["F", "16b", 0.0831, 0.4482, 0.4594], ["F", "16b", 0.0901, 0.4572, 0.9697], ["F", "16b", 0.1096, 0.2992, 0.9553]], "relaxed_in": "r²SCAN", "starting_structure": "a measured one from the Crystallography Open Database"}, "ground_state": {"method": "r²SCAN", "program": "our DFT code", "energy_above_hull_meV_per_atom": 0, "magnetic_order": "none"}, "notes_on_the_results": {"notes": ["The remaining notes are on the crystal's structure and ground state.", "The ground state's band edges weren't searched for again with spin–orbit coupling, so its gap with that may be too wide."]}, "run_times": {"this_property": ["Our DFT code, r²SCAN DFPT permittivity and Born charges with their ground state (32 atoms, 3×3×3 k-mesh, further k-points of its own for the field's response): 33 s on 16 vCPUs (AMD EPYC).", "pydefect, image-charge correction: 2 s on 4 vCPUs (Intel Xeon).", "Its runs, timed or not, include those on its reference."]}}